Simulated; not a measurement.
{"formula": "Sr2MgAl", "space_group": "P4/mmm", "property": "Bader charges", "method": {"name": "r²SCAN, with Bader's analysis of the density", "program": "our DFT code", "known_error": "In our tests on over 100 crystals, our DFT code's and VASP's mean charges of an element differed by 0.01 e in the median, and by about 0.3 e at most, in perchlorates, where our DFT code's match a calculation with all the electrons."}, "notes": ["A Bader charge is not an oxidation state: in a salt it's usually smaller, and in an alloy it also counts how the atoms share the space.", "Our own script averages the atoms' charges, and gives any maximum of the density on a bond between two like atoms of a non-metal or metalloid to those atoms.", "Electrons between the atoms, as in an electride, count as an atom's unless the density has a maximum there."], "structure": {"cell": {"a": 4.023, "c": 8.325}, "sites": [["Sr", "2g", 0, 0, 0.2691], ["Mg", "1c", 0.5, 0.5, 0], ["Al", "1d", 0.5, 0.5, 0.5]], "relaxed_in": "r²SCAN", "starting_structure": "a calculated one from the Alexandria database"}, "values": {"mean_charges_e": {"Sr": 1.2, "Mg": -0.85, "Al": -1.55}, "mean_basin_volumes_Å3": {"Sr": 23.3, "Mg": 43.1, "Al": 44.9}}, "ground_state": {"method": "r²SCAN", "program": "our DFT code", "energy_above_hull_meV_per_atom": 87, "magnetic_order": "none"}, "notes_on_the_results": {"notes": ["The remaining notes are on the crystal's structure and ground state.", "Another structure of this formula, one built by analogy with a form of Sr₂MgTl, in space group Fm-3m, lies 5 meV per atom below the crystal."]}, "run_times": {"this_property": ["Our DFT code, r²SCAN single point with Bader charges (4 atoms, 1,568 k-points): 56 s on 4 vCPUs (Intel Xeon)."]}}